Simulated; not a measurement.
{"formula": "La5Si3", "space_group": "I4/mcm", "property": "relaxed structure and ground state", "method": {"name": "r²SCAN0", "program": "dft", "in_general": "The crystal is relaxed with density functional theory in a plane-wave PAW code, using r²SCAN0, a hybrid of r²SCAN with a quarter of exact exchange, with spin. DFT starts from a learned potential's guess (PET-MAD or PET-OMat) where that lies near the starting structure, and from the starting structure too where the guess goes far. A few collinear magnetic orders are tried wherever a moment survives, and the relaxation keeps the starting symmetry unless such an order lowers it. All this is at 0 K, for perfectly ordered crystals, without zero-point energy, spin–orbit coupling, a Hubbard U or long-range dispersion forces. Here r²SCAN relaxes each crystal first and searches its magnetic orders. r²SCAN0 then relaxes it again on a coarser k-mesh, and its energy is corrected to the usual mesh by the change that r²SCAN shows between the two. In HSE06, where we tested it, that leaves an error of about 2 meV per atom in an insulator, and up to 20 in a metal. Where both functionals give a crystal no moments and a gap of over 0.15 eV, and r²SCAN shows that the coarser mesh displaces its structure, that is corrected in the same way.", "caveats": ["In a magnetic alloy or element, r²SCAN0 has several states of the d orbitals, and one of lower symmetry may lie below this one. In our tests in HSE06 one did in four of eight such metals, by 0.04 to 0.21 eV per atom. Opposed spins can themselves lower the symmetry and reach such a state, so the difference between the two orders may be off by as much."]}, "notes": ["In a magnetic alloy or element, r²SCAN0 has several states of the d orbitals, and one of lower symmetry may lie below this one. In our tests in HSE06 one did in four of eight such metals, by 0.04 to 0.21 eV per atom. Opposed spins can themselves lower the symmetry and reach such a state, so the difference between the two orders may be off by as much.", "r²SCAN0 began from r²SCAN's result, and ran on a coarser k-mesh. Its energy is corrected to the usual mesh by the change that r²SCAN shows between the two, which in a metal leaves it uncertain by 5 to 20 meV per atom."], "caution": "Some of these results are doubtful; see the notes after them.", "structure": {"cell": {"a": 8.033, "c": 14.073}, "sites": [["La", "4c", 0, 0, 0], ["La", "16l", 0.1802, 0.6802, 0.1463], ["Si", "4a", 0, 0, 0.25], ["Si", "8h", 0.3877, 0.8877, 0]], "relaxed_in": "r²SCAN0", "starting_structure": "a measured one from the Crystallography Open Database", "before_relaxation": {"space_group": "I4/mcm", "cell": {"a": 7.976, "c": 14.107}, "sites": [["La", "4c", 0, 0, 0], ["La", "16l", 0.1769, 0.6769, 0.1466], ["Si", "4a", 0, 0, 0.25], ["Si", "8h", 0.3865, 0.8865, 0]]}}, "values": {"volume_Å3_per_atom": 28.38, "density_g_per_cm3": 5.7, "formation_energy_eV_per_atom": -0.751, "band_gap_eV": 0.0, "magnetic_order": "ferrimagnetic", "net_spin_moment_μB_per_formula_unit": 0.13, "largest_atomic_spin_moment_μB": 0.34}, "measured": ["Measured at an unlisted temperature: a = 7.976 Å and c = 14.107 Å (Gout et al., Journal of Alloys and Compounds 338, 153, 2002; COD 1531377). The relaxed volume is 1.2% larger. In the measured cell, the relaxed fractional coordinates put every atom within 0.04 Å of its measured place."], "notes_on_the_results": {"notes": ["Relaxed La₅Si₃: space group I4/mcm, 16 atoms in the primitive cell, 28.38 Å³ per atom, 5.70 g/cm³", "Neighbours: La1 has 6 Si (4 at 3.24 and 2 at 3.52 Å) and 8 La at 3.60 Å. La2 has 5 Si (1 at 3.13, 2 at 3.17 and 2 at 3.29 Å) and 3 La (1 at 3.32 and 2 at 3.60 Å). Si1 has 10 La (8 at 3.29 and 2 at 3.52 Å). Si2 has 1 Si at 2.55 Å and 8 La (2 at 3.13, 4 at 3.17 and 2 at 3.24 Å).", "Formation energy: −0.751 eV per atom, from double hcp La (space group P6_3/mmc) and Si (space group Fd-3m).", "Magnetism: undecided, since r²SCAN0 can't rank its best parallel and opposed orders. The results here are for the one that is ferrimagnetic, with a net moment of 0.13 μB per formula unit (μ₀M = 0.006 T). Spins are parallel out to 5.68 Å, and opposed in all of the La1–La1 pairs at 7.04 Å and in none at 8.03 Å. The moments within atomic spheres, whose radii are about 0.4 of each atom's shortest bond and so grow with it, are La1 0.34 and −0.28; La2 ±0.11; Si2 ±0.04 μB. r²SCAN searched the magnetic orders from eight collinear starts, and its best with opposed spins was then relaxed in r²SCAN0, as were parallel spins. In r²SCAN0 it lies 5.1 meV per magnetic atom below them, give or take 40 on these k-meshes, which is too little to rank them. The order that can't be ranked against this one has a net moment. In r²SCAN itself, the best order with opposed spins lies 40 meV per magnetic atom above parallel spins.", "This order shifts atoms by up to 0.01 Å, which is averaged out in the structure above.", "r²SCAN had relaxed the crystal to 28.32 Å³ per atom.", "Band gap (r²SCAN0): none, so it is a metal."]}, "run_times": {"this_calculation": ["r²SCAN single point, 5 runs (16 atoms): from 9 s (75 k-points, light settings) to 29 s (72 k-points, spin-polarised, light settings) on 4 vCPUs (AMD EPYC), summing to 2.0 min.", "r²SCAN single point, 11 runs (spin-polarised): from 17 s (16 atoms, 108 k-points, light settings) to 3.3 min (32 atoms, 100 k-points) on 16 vCPUs, summing to 9.6 min.", "r²SCAN relaxation, 2 runs (spin-polarised): 38 s (16 atoms, 5×5×5 k-mesh, 5 steps) and 80 s (32 atoms, 75 k-points, 4 steps) on 16 vCPUs.", "r²SCAN single point (16 atoms, 75 k-points, spin-polarised, light settings): 17 s on 16 vCPUs (AMD EPYC).", "r²SCAN single point (32 atoms, 8 k-points, spin-polarised): 2.0 min on 4 vCPUs (AMD EPYC).", "r²SCAN0 single point, 2 runs (16 atoms, 16 k-points, spin-polarised): 4.5 to 5.2 min each on 16 vCPUs (Intel Xeon).", "r²SCAN0 single point (32 atoms, 8 k-points, spin-polarised): 9.0 min on 32 vCPUs (AMD EPYC).", "r²SCAN0 relaxation, with its SCF unconverged (32 atoms, 8 k-points, spin-polarised): 2.8 min on 32 vCPUs (AMD EPYC).", "r²SCAN0 relaxation (32 atoms, 8 k-points, spin-polarised, 5 steps): 23 min on 32 vCPUs (AMD EPYC).", "r²SCAN0 relaxation (16 atoms, 16 k-points, spin-polarised, 5 steps): 8.4 min on 16 vCPUs (AMD EPYC).", "Together these used 27 vCPU-hours."]}}